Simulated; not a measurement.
{"molecule": "GeH2(NH2)2", "what": "The cross section and rate for the ionisation of diaminogermane by electrons, with its polarisability, in the gas", "formula": "H6GeN2", "ligands": {"NH2": "amido"}, "about": "Each species is calculated as one molecule in vacuum, in its lowest form found. Molecules are chosen to fill series, and some have never been made.", "series": ["The ions of MH2(NH2)2, in the gas", "The ions of Ge(NH2)2X2, in the gas", "The ions of GeH2X2, in the gas", "The ions of GeHₙ(NH2)2, in the gas", "The ions of GeH₄₋ₙ(NH2)ₙ, in the gas", "The ions of GeH2(NH2)ₙ, in the gas"], "method": {"structure": "The lowest form found of the neutral, a singlet, from starts that the learned potential OrbMol-v2 proposed. It was relaxed in ωB97X-D3(BJ), in PySCF.", "cross_section": "The binary-encounter-Bethe (BEB) model of Kim and Rudd (Phys. Rev. A 50, 3954), a formula with no fitted constant, on the binding and kinetic energies of Hartree–Fock orbitals from PySCF 2.15.1. Those are in def2-TZVP. The level with the largest share (99%) of the orbital that ωB97X-D3(BJ)'s ion lacks is moved to ωB97M-V's vertical ionisation energy, as is any that lies above that, and the others keep Hartree–Fock's energies, which are often too deep. The rates depend strongly on those levels, so they're rougher than the peak. It's the total over all the ions that a collision gives, but leaves out excitation followed by autoionisation. Orbitals of like energies are listed together. Atoms beyond Ne have that basis uncontracted, and SBKJC core potentials, after Huo and Kim (Chem. Phys. Lett. 319, 576). Ionisation from those cores is left out.", "on_G₀W₀'s_levels": "The same sum, on ωB97X-D3(BJ)'s orbitals in that basis, with their binding energies from PySCF's G₀W₀ (density-fitted, by analytic continuation), and with no level moved. Each estimates a band of the photoelectron spectrum, without spin–orbit coupling, though beyond about 20 eV a real band often breaks up into satellites. Levels that DFT puts deeper than 40 eV only keep DFT's energies, and are marked so. A level's make-up is Löwdin's, in the free atoms' orbitals.", "dipole_and_polarisability": "ωB97M-V without its VV10 term, in PySCF, with all electrons in x2c-TZVPPall and diffuse functions. The polarisability is the electronic part alone, from the dipole in small static fields."}, "checks_against_measurements": ["On 13 measured peak cross sections of main-group molecules (etchants, CO2 and halides of Si, Ga, Ge and Sn), BEB on Hartree–Fock's levels is off by a mean of 1.54 Å² (20.6%), and it misses the limits that were set beforehand (20% in values, 50% in their differences, and 85% of those with the right sign). Its mean signed error is -9.8%, and its largest is 3.71 Å². Its differences between related molecules are 38% off, and 10 of the 11 that are clearly not zero have the right sign. On those 13, BEB on G₀W₀'s levels is off by 22.7%, and misses the limits too. On 7 more (alcohols, oxides of nitrogen and C2H2), which are too few to judge, the two are off by 12.5% and 20.6%, or 16.1% and 19.5% with a rough value for SiMe4.", "The rates, and the cross sections away from the peak, aren't checked.", "On 240 measured photoelectron bands up to 20 eV, of 50 small closed-shell molecules with no metal (matched in order), G₀W₀ is off by a mean of 0.24 eV (1.6%) and at most 1.0 eV, which passes the limit of 3% that was set beforehand. On 58 measured first bands of closed shells, many with heavy atoms, G₀W₀ is off by a mean of 0.15 eV (1.3%) and at most 0.5 eV, which passes the limit of 3% that was set beforehand. Radicals' aren't checked.", "On 16 measured polarisabilities (of hydrides, halides, three metallocenes and OsO4), ωB97M-V is off by a mean of 0.31 Å³ (3.6%), which passes the limit of 6% that was set beforehand, as do its trends. It had no case like this one, so this counts as unchecked."], "vertical_ionisation_energy_eV": {"ωB97M-V": 9.68, "PBE0-D3(BJ)": 9.32, "r²SCAN-D4": 9.1, "B2GP-PLYP-D3(BJ)": 9.58, "CCSD(T)": 9.75}, "Hartree–Fock_orbitals_[binding_eV,kinetic_eV,electrons]": [[10.8, 37.2, 4, "moved to the ionisation energy"], [12.9, 21.2, 2], [14.2, 27.7, 2], [14.3, 37.1, 2], [17.5, 34.0, 4], [19.7, 19.4, 2], [30.0, 49.5, 2], [30.7, 45.9, 2], [422.6, 601.9, 4]], "BEB_cross_section_Å²": {"10 eV": 0.0803, "12 eV": 0.617, "15 eV": 1.62, "20 eV": 3.63, "30 eV": 6.61, "50 eV": 8.96, "70 eV": 9.4, "100 eV": 9.07, "200 eV": 7.11, "500 eV": 4.12, "1000 eV": 2.48}, "its_peak": {"eV": 72, "Å²": 9.4}, "BEB_rate_coefficient_for_Maxwellian_electrons_m³_per_s": {"kT = 2 eV": {"value": 3e-16, "with_the_methods'_highest_and_lowest_ionisation_energies": [2.9e-16, 4.2e-16]}, "kT = 3 eV": {"value": 2.2e-15, "with_the_methods'_highest_and_lowest_ionisation_energies": [2.2e-15, 2.8e-15]}, "kT = 5 eV": {"value": 1.4e-14, "with_the_methods'_highest_and_lowest_ionisation_energies": [1.3e-14, 1.6e-14]}, "kT = 10 eV": {"value": 6.8e-14, "with_the_methods'_highest_and_lowest_ionisation_energies": [6.7e-14, 7.4e-14]}}, "on_G₀W₀'s_levels": {"G₀W₀_levels_[binding_eV,kinetic_eV,electrons,make-up]": [[9.9, 39.1, 4, "82% N 2p"], [12.4, 20.1, 2, "41% H 1s, 34% Ge 4p"], [13.4, 28.3, 2, "40% N 2p, 31% H 1s"], [13.4, 37.9, 2, "67% N 2p"], [16.5, 34.4, 4, "64% N 2p, 31% H 1s"], [18.3, 19.5, 2, "37% Ge 4s, 33% N 2p"], [26.3, 50.3, 2, "62% N 2s, 28% H 1s"], [26.8, 46.0, 2, "59% N 2s, 27% H 1s"], [391.4, 601.4, 4, "100% N 1s", "DFT's"]], "BEB_cross_section_Å²": {"10 eV": 0.018, "12 eV": 0.505, "15 eV": 1.66, "20 eV": 3.88, "30 eV": 7.03, "50 eV": 9.48, "70 eV": 9.91, "100 eV": 9.54, "200 eV": 7.46, "500 eV": 4.32, "1000 eV": 2.6}, "its_peak": {"eV": 70, "Å²": 9.91}, "BEB_rate_coefficient_for_Maxwellian_electrons_m³_per_s": {"kT = 2 eV": 2.7e-16, "kT = 3 eV": 2.2e-15, "kT = 5 eV": 1.4e-14, "kT = 10 eV": 7.1e-14}, "agreement": "Its first level, at 9.87 eV, is 2% above ωB97M-V's vertical ionisation energy. Its peak is 5% above that on Hartree–Fock's levels, and its rate at kT = 3 eV is 1% below theirs."}, "in_ωB97M-V": {"dipole_moment_D": 0.65, "mean_polarisability_Å³": 7.6}, "atoms_in_ωB97X-D3(BJ)_Å": "Ge 0.000 0.000 0.000; H 0.340 1.084 -1.044; H -0.676 0.650 1.225; N 1.411 -0.951 0.678; H 1.961 -0.481 1.383; H 2.022 -1.362 -0.013; N -0.985 -1.251 -0.906; H -1.368 -1.991 -0.335; H -1.701 -0.888 -1.518", "run_times": ["ωB97X-D3(BJ) relaxations of a neutral species, with its vibrations, and its single points in four functionals and with spin–orbit coupling, and its ions at that structure, its Hartree–Fock orbitals and its dipole in small fields, in PySCF (9 atoms): 432 s on 4 vCPUs (AMD EPYC).", "ωB97X-D3(BJ) single points of a neutral and its cation, with the neutral's Hartree–Fock orbitals and G0W0 levels, in PySCF (9 atoms): 32 s on 4 vCPUs (Intel Xeon)."]}